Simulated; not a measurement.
{"formula": "YNi2Si2", "space_group": "I4/mmm", "property": "orbital make-up of the electronic states", "method": {"name": "r²SCAN, with Löwdin's projections of the states", "program": "our DFT code", "known_error": "In our tests on 61 crystals, our DFT code and VASP agreed within 0.05 eV on a centre and 1 point on a share nine times in ten, but another choice of orbitals often changes a share by 10 to 60% of itself, and typically moves a centre by 0.1 eV, or by 0.3 for an early metal's d and 0.7 for a metal's p."}, "notes": ["Our DFT code projects the states on free atoms' orbitals, made orthogonal by Löwdin's method, and our own script averages over energy, so counts and shares are approximate.", "A shell's centre is the mean energy of the middle 80% of its filled states, over all its element's atoms, and its marks are the means around their 10% and 90% points. Its count includes its share of the bonds, so a formally empty shell has one too.", "Energies are from the Fermi level, and states are counted down to −12 eV, or −17 for Y 4d and Si 3p. A shell may have gaps between its marks, so its centre is a mean and needn't be a level. Weight in a distant band can pull a mark far out, and the centre too.", "Densities of states are of both spins, and are converged to about 5%, except beside narrow peaks and in dips. Those at the Fermi level are averaged over about 0.1 eV, so beside a steep edge they take in its tail.", "The rest of the states lies in shells that aren't named, such as most elements' outer s, or in no orbital, as between the atoms. Most metals' empty p shells aren't projected on, so their neighbours' counts and shares take in part of that weight.", "The d shell of Y is wide enough to take in part of the neighbours' states, so its weight in the filled states and at the Fermi level can be too high."], "structure": {"cell": {"a": 3.954, "c": 9.462}, "sites": [["Y", "2a", 0, 0, 0], ["Ni", "4d", 0, 0.5, 0.25], ["Si", "4e", 0, 0, 0.3715]], "relaxed_in": "r²SCAN", "starting_structure": "a measured one from the Crystallography Open Database"}, "values": {"filled_shells": {"Y 4d": {"electrons_per_atom": 2.2, "centre_eV": -2.9, "lower_mark_eV": -8.2, "upper_mark_eV": -0.3}, "Ni 3d": {"electrons_per_atom": 8.9, "centre_eV": -2.36, "lower_mark_eV": -3.9, "upper_mark_eV": -0.9}, "Si 3p": {"electrons_per_atom": 3.1, "centre_eV": -3.68, "lower_mark_eV": -6.5, "upper_mark_eV": -1.0}}, "states_at_the_fermi_level_per_eV_per_atom": 0.58, "mean_states_per_eV_per_atom_in_ranges_from_the_fermi_level": {"−1.5 to 0 eV": 0.68, "−0.3 to 0 eV": 0.69, "0 to 0.3 eV": 0.48, "0 to 1.5 eV": 0.33}, "shares_at_the_fermi_level_percent": {"Ni 3d": 48, "Y 4d": 22, "Si 3p": 22, "the rest": 8}, "states_at_the_fermi_level_per_eV_per_atom_of_its_element": {"Y 4d": 0.65, "Ni 3d": 0.7, "Si 3p": 0.32}}, "ground_state": {"method": "r²SCAN", "program": "our DFT code", "energy_above_hull_meV_per_atom": 0, "magnetic_order": "none"}, "notes_on_the_results": {"notes": ["Within 1.5 eV of the Fermi level the density of states, per eV and atom and averaged over about 0.1 eV, is highest (0.97) at −0.45 eV. It stays above half of that from −0.83 to +0.13 eV. Within 1.5 eV of the Fermi level it is lowest (0.16) at the upper end of that range."]}, "run_times": {"this_property": ["Our DFT code, r²SCAN single point with density of states (5 atoms, 10×10×10 k-mesh, 18×18×18 k-mesh for the density of states): 14 s on 4 vCPUs (AMD EPYC)."]}}